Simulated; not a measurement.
{"material": "amorphous Si₄₀Se₆₀", "nominal_atomic_percent": {"Se": 60.0, "Si": 40.0}, "how_its_cells_were_made": "A learned potential (a NEP) cooled 6 melts of about 100 atoms (starting temperature 1200 K) at 0.7 K/ps, under 0.3 GPa, and another, PET-MAD, annealed them. VASP, in r²SCAN+rVV10 without spin, then relaxed each glass's atoms and volume at 0 K. The melts were cooled under a load, which was chosen to bring six trial glasses near their measured densities. So fast a quench leaves more disorder than a real glass has, and the composition may really crystallise or unmix.", "cell": "Number 1 of 6. One cell's values scatter about the glass's.", "atoms_in_the_cell": {"Se": 60, "Si": 40}, "structure": {"method": "A learned potential's quench, last relaxed in r²SCAN+rVV10 by our DFT code.", "cubic_cell_side_angstrom": 14.154, "positions_angstrom": {"Se": [[5.45, 2.52, 3.33], [0.24, 6.3, 9.79], [7.49, 14.09, 11.17], [0.31, 10.02, 9.89], [0.35, 4.26, 4.21], [1.6, 10.74, 5.17], [4.95, 7.65, 0.35], [1.6, 7.46, 4.84], [8.58, 6.58, 0.7], [3.63, 5.0, 10.22], [7.58, 5.88, 4.33], [10.08, 9.85, 1.75], [8.92, 12.27, 4.0], [4.26, 5.33, 4.19], [10.86, 5.04, 5.8], [2.44, 3.61, 12.85], [4.01, 1.67, 10.6], [0.91, 13.09, 2.18], [4.57, 12.12, 7.25], [8.68, 1.77, 5.13], [8.22, 1.29, 1.35], [10.23, 1.92, 9.36], [0.54, 0.09, 5.51], [6.27, 7.32, 11.28], [8.29, 12.13, 7.91], [6.6, 9.47, 5.29], [2.74, 8.3, 11.96], [7.53, 3.96, 10.14], [5.99, 10.66, 10.49], [13.13, 2.63, 7.24], [11.57, 0.63, 2.95], [10.15, 12.36, 13.01], [1.0, 0.21, 12.85], [12.64, 6.16, 13.05], [9.97, 8.78, 5.33], [5.73, 4.01, 0.01], [2.85, 12.23, 10.86], [2.0, 9.84, 1.44], [9.12, 9.05, 12.33], [11.12, 13.43, 6.66], [6.17, 11.48, 0.45], [12.95, 7.67, 6.88], [13.34, 13.97, 9.32], [2.4, 4.52, 7.28], [12.76, 9.79, 13.27], [3.02, 8.22, 8.22], [9.02, 7.3, 8.98], [3.89, 13.99, 4.53], [4.81, 0.47, 13.61], [10.1, 3.49, 12.64], [1.31, 6.18, 1.1], [13.56, 3.26, 10.87], [13.16, 2.89, 0.45], [12.43, 7.31, 3.03], [6.27, 1.26, 7.85], [2.42, 2.14, 1.79], [12.39, 11.35, 3.94], [10.43, 3.97, 2.53], [11.2, 10.6, 9.7], [5.99, 6.12, 7.54]], "Si": [[12.32, 3.93, 12.67], [9.58, 11.03, 11.23], [4.76, 12.3, 9.53], [12.49, 1.94, 9.33], [5.81, 0.26, 3.26], [6.58, 13.33, 6.96], [3.02, 10.65, 3.37], [4.97, 9.34, 3.69], [5.96, 9.41, 1.54], [3.85, 6.08, 8.29], [3.65, 7.42, 3.62], [2.19, 5.2, 5.18], [12.38, 5.43, 7.63], [9.67, 1.88, 3.05], [1.09, 2.2, 14.04], [8.18, 8.54, 1.84], [10.82, 5.9, 9.41], [9.8, 3.95, 10.37], [2.93, 7.76, 1.48], [12.43, 6.91, 10.86], [3.06, 0.06, 11.91], [5.68, 0.29, 9.82], [7.55, 13.92, 4.8], [8.39, 5.01, 2.37], [13.09, 0.32, 7.09], [3.11, 12.84, 2.73], [7.76, 12.03, 10.14], [0.25, 12.36, 4.26], [7.14, 6.15, 9.57], [3.91, 2.68, 0.16], [10.53, 10.21, 13.69], [11.01, 13.12, 4.43], [4.96, 13.21, 1.37], [4.21, 6.38, 12.03], [1.58, 8.12, 10.05], [6.96, 3.19, 1.77], [11.54, 7.08, 5.23], [0.28, 6.3, 3.17], [8.14, 8.11, 4.17], [12.59, 9.3, 11.0]]}}, "density": {"method": "The volume that VASP's r²SCAN+rVV10 gave after the learned potential's quench.", "known_error": "It was about 4% under the measured density in 32 chalcogenide glasses and films.", "g_per_cm3": 3.43}, "thermal_conductivity": {"method": "Calculated by the harmonic theory of Allen and Feldman, in r²SCAN+rVV10 without spin, by our plane-wave PAW DFT code. That relaxed the cell's atoms again at its volume, to 0.003 eV/Å, and found its force constants by perturbation theory, at 300 eV and Γ. They were interpolated to 4×4×4 wavevectors, with the long-ranged forces of the Born charges. A mode's diffusivity sums its couplings to the others by the heat flux, and we gave that sum's delta function a Gaussian's standard deviation of 0.54 meV, which is four spacings of the lower half of the modes. The modes have Bose–Einstein statistics, and the structure is frozen at every temperature. Anharmonicity, the long free paths of sound waves, any electrons' heat and a film's interfaces are left out.", "known_error": "It usually reads low, and it failed its check on changes. For about 35 chalcogenide glasses and films at room temperature, it gave a median of about 0.75 of the measured value, and 0.6 to 1.15 for eight in ten. Most bulk selenides read about 0.7, as did Ge₂Sb₂Te₅, the best-measured film, while one laboratory's films and two Te-rich glasses mostly read high. It followed the changes among bulk Ge–Ga–Se glasses, but among like tellurides it did worse than assuming none. Other temperatures are unchecked, and many such glasses soften or crystallise below 600 K.", "at_300_k_w_per_m_k": 0.183, "along_x_y_and_z_at_300_k_w_per_m_k": [0.24, 0.154, 0.157], "by_temperature_w_per_m_k": {"100 K": 0.146, "150 K": 0.163, "200 K": 0.173, "250 K": 0.179, "300 K": 0.183, "400 K": 0.188, "500 K": 0.19, "600 K": 0.192}}, "dielectric_response": {"method": "Perturbation theory in r²SCAN+rVV10 by our DFT code, on one shifted k-point, with the ions' part from the harmonic modes at Γ. One soft mode can dominate that part in a cell.", "known_error": "These weren't checked against measurements, and defect levels in a quenched cell's gap can inflate them. In 99 chalcogenide cells the electronic constant was a median 6% above that of a method in VASP, and the static one 9%.", "electronic_dielectric_constant": 6.0, "static_dielectric_constant": 7.7, "mean_born_charges_e": {"Se": -1.21, "Si": 1.81}}, "run_times": ["r²SCAN+rVV10 relaxation, perturbation theory with a field and Allen–Feldman sums in our DFT code (100 atoms): 716 s on 16 vCPUs (AMD EPYC)."]}